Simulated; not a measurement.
{"property": "formation energy and charge levels of a defect in a 2D semiconductor or insulator", "host": "monolayer h-BN (honeycomb)", "formula": "BN", "defect": "an adatom of Bi", "symbol": "Bi_ad", "series": ["Adatoms on monolayer h-BN, with what is put in changing", "Monolayers with Bi as an adatom, with the host changing"], "method": "Plane-wave PAW DFT in our DFT code, on a free-standing monolayer that repeats only in its plane, with no symmetry and no vibrations. r²SCAN+rVV10 made 96 rough relaxations in a cell of 50 sites at one k-point, from different sites, remade bonds, random moves and net spins, and from the lowest neutral shapes among 120 relaxations in the learned potential PET-MAD and in another. r²SCAN+rVV10 relaxed the lowest few at each charge in the main cell of 162 sites at Γ, and HSE06, which has no dispersion here, relaxed the lowest few of those, and each charge's shape at the next. r²SCAN+rVV10 also tried HSE06's lowest. rev-vdW-DF2 relaxed only r²SCAN+rVV10's lowest, or failing that HSE06's. Each of these three functionals has its own lattice, which is held. Forces were brought under 0.025 eV/Å. The charges from −2 to +2 were tried. The screened hybrid is a single point on HSE06's structure. It is r²SCAN with a share of exact exchange that follows the sheet's calculated screening, from 18% at short range to 100% at long range. Spin–orbit coupling is only in the values that name it, which are single points with any moment along the normal. Each listed charge's lowest state in the main cell was tested by our DFT code's search for lower electronic states. A charged cell is corrected to a lone defect by our own form of the dielectric-slab correction (after Komsa and others, Phys. Rev. X 4, 031044), with r²SCAN+rVV10's static polarisabilities and the far atoms' potentials.", "lab_check_and_known_error": "This kind missed its lab check for levels, sites and ionisation energies, and passed it for the type of doping. The levels were measured by tunnelling in Mo and W dichalcogenides on substrates, while these sheets are free, and are themselves uncertain by 0.1 to 0.35 eV. With spin–orbit shifts added, HSE06's one-electron levels missed 21 measured depths by 0.30 eV on average (14% of the gap, against a mark of 10%), mostly by being shallower, and ordered 87% of clearly different pairs rightly. Its charge transition levels missed 12 by 0.29 eV (15%), the screened hybrid's by 0.27 (14%), and both ordered only 55% rightly. HSE06 had the measured type of doping in 24 of 26 cases, and the site, shape or spin in 10 of 14, some of them measured on thicker crystals, and two hosts' ionisation energies missed by 3% on average. Before doubtful measurements were set aside those were 25 of 29, 10 of 15 and, for three hosts, 6%. No formation energy was checked against a measurement. In r²SCAN+rVV10, and mostly in Mo and W dichalcogenides, a cell about twice as large moved formation energies and levels by 0.02 eV on average (under 1% of the mean energy or gap), though a shallow carrier's can move by 0.2. In that functional VASP repeated 49 formation energies to 0.02 eV on average (0.7% of their mean size), and 99 levels to under 0.01 eV (0.3% of the gap). In 59 cases from across this kind, a search with three times the starts found an HSE06 state that was over 0.1 eV lower (4% of a typical gap) at 10 of 195 charges, by up to 0.85 eV, though at none in a Mo or W dichalcogenide.", "definitions": "A defect counts as named while its guests stay near their sites and no other atom leaves its own by most of a bond. Other defects of the same atoms, such as swaps, weren't searched in full. Charge transition levels are thermodynamic, between the lowest shapes and spins found at each charge, and include the weakly screened energy of charging a sheet in vacuum. Of the band gaps, only the screened hybrid's and G₀W₀'s have that energy too, so a level just beyond another method's edge (a negative depth) can be inside a free sheet's gap. The screened hybrid's depths can be a few tenths of an eV too large, as its gap is mostly wider than G₀W₀'s and lacks spin–orbit coupling. A substrate or a dielectric would narrow the gap, and make donors and acceptors shallower. A carrier spreads over the cell if its mean weight on the outer half of the atoms is over 60% of that on all. A charge that is only such a carrier isn't counted, and a method that doesn't hold a charge has no value for its levels. A defect that is positive at mid-gap acts as a donor, and one that is negative as an acceptor, while a neutral one may still be a deep trap. There two charges are given where a level lies within 0.1 eV, and a neutral defect's spread carrier counts as given up. The screening length is 2π times the in-plane polarisability. One-electron levels are Kohn–Sham eigenvalues above that method's valence band, aligned by the far atoms with no charge correction. They're among the ten bands on either side of the last filled one, less those that spread over the cell. Without spin or spin–orbit coupling each holds two electrons. HSE06's solid reservoirs have r²SCAN+rVV10's cells, which are scaled to its own minimum unless they hold layers, chains or molecules. In a limit that is rich in one of the host's elements, the monolayer sets the other's, and no further compound is considered. A method in which the monolayer is unstable against its elements has no such limits. Heights count from the bent sheet, and nearest atoms are in Å from the defect's middle, with z along the normal. Moments are Hirshfeld's. A small v is a vacancy.", "notes": ["The bottom of this sheet's conduction band is a weakly bound state near the vacuum level, so depths from it are less sure.", "Bi_ad(+1) ended with other moments in r²SCAN+rVV10 with spin–orbit coupling than it started with.", "Bi_ad(0) has its shortest bond at 3.89 Å in r²SCAN+rVV10, which has dispersion, against HSE06's 4.36.", "Bi_ad(-1) bends or strains the whole cell, so its energy depends on the cell's size.", "At the charge +2, HSE06 didn't hold a further hole at the defect.", "At the charge -2, HSE06 didn't hold a further electron at the defect."], "host_values": {"lattice_constants_Å": {"HSE06": [2.495], "r²SCAN+rVV10": [2.499], "rev-vdW-DF2": [2.509]}, "bonds_in_HSE06_Å": {"B–N": [1.44]}, "band_gap_eV": {"HSE06": 5.67, "screened hybrid": 7.72, "r²SCAN+rVV10": 5.21, "rev-vdW-DF2": 4.36, "r²SCAN+rVV10 with spin–orbit coupling": 5.21, "G₀W₀ from r²SCAN, on HSE06's structure": 7.34}, "valence_band_from_the_vacuum_eV": {"HSE06": -6.57, "screened hybrid": -7.85, "r²SCAN+rVV10": -6.04, "rev-vdW-DF2": -5.97, "r²SCAN+rVV10 with spin–orbit coupling": -6.04}, "static_screening_length_in_r²SCAN+rVV10_Å": 8.6, "formation_energy_eV_per_formula_unit": {"HSE06": -2.67, "r²SCAN+rVV10": -2.69, "rev-vdW-DF2": -2.55}}, "formation_energy_when_neutral_eV": {"from solid Bi (R-3m)": {"HSE06": 2.28, "r²SCAN+rVV10": 2.36, "rev-vdW-DF2": 2.6}}, "energy_released_as_the_free_neutral_atom_joins_the_sheet_eV": {"HSE06": 0.01, "r²SCAN+rVV10": 0.18, "rev-vdW-DF2": 0.18}, "charge_with_the_Fermi_level_at_mid_gap": {"HSE06": "0", "screened hybrid": "0", "r²SCAN+rVV10": "0", "rev-vdW-DF2": "0"}, "charges_stable_within_the_gap": {"HSE06": [1, 0, -1], "screened hybrid": [1, 0, -1]}, "charge_transition_levels": [{"transition": "(+1/0)", "from_the_vacuum_eV": {"HSE06": -6.04, "screened hybrid": -6.15, "r²SCAN+rVV10": -5.92, "rev-vdW-DF2": -5.88, "r²SCAN+rVV10 with spin–orbit coupling": -5.88}, "above_the_valence_band_eV": {"HSE06": 0.53, "screened hybrid": 1.7, "r²SCAN+rVV10": 0.12, "rev-vdW-DF2": 0.09, "r²SCAN+rVV10 with spin–orbit coupling": 0.17}, "below_the_conduction_band_eV": {"HSE06": 5.13, "screened hybrid": 6.02, "r²SCAN+rVV10": 5.09, "rev-vdW-DF2": 4.27, "r²SCAN+rVV10 with spin–orbit coupling": 5.04}}, {"transition": "(0/-1)", "from_the_vacuum_eV": {"HSE06": -1.5, "screened hybrid": -1.51, "r²SCAN+rVV10": -1.62, "rev-vdW-DF2": -2.01, "r²SCAN+rVV10 with spin–orbit coupling": -1.5}, "above_the_valence_band_eV": {"HSE06": 5.07, "screened hybrid": 6.34, "r²SCAN+rVV10": 4.43, "rev-vdW-DF2": 3.96, "r²SCAN+rVV10 with spin–orbit coupling": 4.55}, "below_the_conduction_band_eV": {"HSE06": 0.6, "screened hybrid": 1.38, "r²SCAN+rVV10": 0.78, "rev-vdW-DF2": 0.4, "r²SCAN+rVV10 with spin–orbit coupling": 0.66}}], "agreement_of_the_methods": "HSE06, r²SCAN+rVV10 and rev-vdW-DF2 agree on the sign of the formation energy from the elements, and span 0.32 eV, or 12% of the largest. HSE06, screened hybrid, r²SCAN+rVV10 and rev-vdW-DF2 agree on its charge at mid-gap. From the vacuum, the 4 functionals' (+1/0) levels span 0.27 eV, or 5% of HSE06's gap. From the vacuum, the 4 functionals' (0/-1) levels span 0.51 eV, or 9% of HSE06's gap.", "states": [{"charge": 1, "method": "HSE06", "net_spin_μB": 2, "structure": "One Bi lies 2.60 Å from the sheet's middle plane, in line with a site of N along the normal, with 1 N at 2.38 Å. The sheet bends by 0.3 Å across the cell.", "largest_moments_μB": ["Bi 1.78"], "Bader_charges_e": ["Bi +0.71"], "one_electron_levels_in_the_gap_eV": {"HSE06": ["2.35: up, empty, 71% on Bi, 19% on N, 10% on B", "5.34 (×3): up, empty, 57% on B, 28% on N, 15% on Bi", "5.47: up, empty, 71% on B, 27% on N", "1.75 (×2): down, empty, 82% on Bi, 11% on N, 8% on B", "3.01: down, empty, 73% on Bi, 17% on N, 10% on B", "5.43 (×2): down, empty, 69% on B, 25% on N, 6% on Bi", "5.47: down, empty, 72% on B, 26% on N", "5.56: down, empty, 43% on B, 43% on N, 14% on Bi"], "r²SCAN+rVV10 with spin–orbit coupling": ["0.64 (×2): empty", "2.30 (×2): empty", "4.70 (×4): empty", "4.75 (×2): empty", "5.05 (×2): empty", "5.12 (×4): empty"]}, "charge_correction_eV": 0.99, "nearest_atoms": ["Bi 0.00 0.00 2.85", "N 0.00 0.00 0.47", "B -1.28 0.74 0.24", "B 1.29 0.74 0.24", "B 0.00 -1.48 0.24"]}, {"charge": 0, "method": "HSE06", "net_spin_μB": 3, "structure": "One Bi lies 4.29 Å from the sheet's middle plane, with 2 B at 4.36 and 4.65 Å and 1 N at 4.42 Å. No covalent bond's length joins the Bi to the sheet.", "largest_moments_μB": ["Bi 2.93"], "Bader_charges_e": ["Bi +0.02"], "one_electron_levels_in_the_gap_eV": {"HSE06": ["0.78 (×3): up, filled, 97% on Bi", "3.71: down, empty, 91% on Bi, 5% on N", "3.74 (×2): down, empty, 96% on Bi"], "r²SCAN+rVV10 with spin–orbit coupling": ["0.46: filled", "1.43: filled", "2.77: empty", "3.16: empty", "3.60: empty"]}, "nearest_atoms": ["Bi 0.00 0.00 4.24", "B 0.22 0.72 -0.05", "N -1.03 0.00 -0.06", "N 1.47 0.00 -0.06", "B -1.03 -1.44 -0.06"], "next_states_found": [{"higher_by_eV": {"HSE06": 0.92}, "net_spin_μB": 1, "structure": "One Bi lies 2.71 Å from the sheet's middle plane, in line with a site of N along the normal, with 1 N at 2.54 Å. The sheet bends by 0.2 Å across the cell."}]}, {"charge": -1, "method": "HSE06", "net_spin_μB": 2, "structure": "One Bi lies 3.05 Å from the sheet's middle plane, in line with a site of B along the normal, with 1 B at 2.69 Å. The sheet bends by 0.6 Å across the cell.", "largest_moments_μB": ["Bi 1.89"], "Bader_charges_e": ["Bi -0.42"], "one_electron_levels_in_the_gap_eV": {"HSE06": ["0.36 (×2): up, filled, 85% on N, 14% on B", "2.93 (×2): up, filled, 90% on Bi, 5% on B, 5% on N", "3.32: up, filled, 62% on Bi, 20% on B, 17% on N", "0.38 (×2): down, filled, 85% on N, 15% on B", "3.72: down, filled, 56% on Bi, 26% on B, 18% on N", "5.30 (×2): down, empty, 82% on Bi, 9% on B, 9% on N"], "r²SCAN+rVV10 with spin–orbit coupling": ["0.35 (×4): filled", "1.94: filled", "2.81: filled", "3.41: filled", "3.56: filled", "4.39: empty", "5.01: empty"]}, "charge_correction_eV": 1.05, "nearest_atoms": ["Bi 0.00 0.00 3.49", "B -0.03 0.02 0.80", "N -0.03 1.48 0.44", "N -1.29 -0.71 0.44", "N 1.23 -0.71 0.42"], "next_states_found": [{"higher_by_eV": {"HSE06": 0.14}, "net_spin_μB": 2, "structure": "One Bi lies 3.92 Å from the sheet's middle plane, in line with a site of B along the normal, with 1 B at 3.88 Å. No covalent bond's length joins the Bi to the sheet."}]}], "lowest_neutral_shapes_of_the_search": [{"method": "r²SCAN+rVV10, roughly, in the small cell", "above_the_lowest_eV": 0.0, "net_spin_μB": 3, "structure": "One Bi lies 3.60 Å from the sheet's middle plane, in a hollow, with 3 B at 3.87 and 3.89 (×2) Å and 3 N at 3.88 (×2) and 3.90 Å. No covalent bond's length joins the Bi to the sheet."}, {"method": "r²SCAN+rVV10, roughly, in the small cell", "above_the_lowest_eV": 0.56, "net_spin_μB": 1, "structure": "One Bi lies 3.52 Å from the sheet's middle plane, in line with a site of N along the normal, with 1 N at 3.54 Å and 3 B at 3.74, 3.80 and 3.90 Å. No covalent bond's length joins the Bi to the sheet."}], "run_times": ["r²SCAN+rVV10 single point in our DFT code (50 atoms): 9 s on 4 vCPUs (AMD EPYC).", "r²SCAN+rVV10 rough relaxations of the search, up to eight in turn, in our DFT code, 21 runs (51 atoms): 51 to 3,209 s each on 4 vCPUs (AMD EPYC, Intel Xeon).", "relaxations with a learned potential, and not DFT (51 atoms): 14 s on one shared H100.", "relaxations with the learned potential PET-MAD, and not DFT (51 atoms): 176 s on 16 vCPUs (AMD EPYC).", "r²SCAN+rVV10 single point in our DFT code, 5 runs (162 to 163 atoms): 28 to 157 s each on 16 vCPUs (AMD EPYC, Intel Xeon).", "r²SCAN+rVV10 relaxation in our DFT code, 8 runs (163 atoms): 100 to 651 s each on 16 vCPUs (AMD EPYC).", "HSE06 single point in our DFT code (162 atoms): 16 s on one H200.", "HSE06 relaxation in our DFT code, 6 runs (163 atoms): 23 to 41 s each on one H200.", "HSE06 relaxation in our DFT code, 3 runs (163 atoms): 27 to 40 s each on one H100.", "HSE06 search for a lower electronic state in our DFT code (163 atoms): 31 s on one H100.", "r²SCAN+rVV10 search for a lower electronic state in our DFT code, 3 runs (163 atoms): 174 to 260 s each on 16 vCPUs (AMD EPYC).", "screened hybrid single point in our DFT code (162 atoms): 33 s on one H200.", "screened hybrid single point with a search for a lower electronic state in our DFT code, 2 runs (163 atoms): 65 to 77 s each on one H200.", "rev-vdW-DF2 single point in our DFT code (162 atoms): 27 s on 16 vCPUs (AMD EPYC).", "rev-vdW-DF2 relaxation with a search for a lower electronic state in our DFT code, 3 runs (163 atoms): 147 to 272 s each on 16 vCPUs (AMD EPYC, Intel Xeon).", "r²SCAN+rVV10 spin–orbit single point in our DFT code (162 atoms): 14 s on one H200.", "r²SCAN+rVV10 spin–orbit single point with a search for a lower electronic state in our DFT code, 2 runs (163 atoms): 22 to 68 s each on one H200.", "HSE06 search for a lower electronic state in our DFT code, 2 runs (163 atoms): 29 to 32 s each on one H200.", "screened hybrid single point with a search for a lower electronic state in our DFT code (163 atoms): 99 s on one H100.", "r²SCAN+rVV10 spin–orbit single point with a search for a lower electronic state in our DFT code (163 atoms): 44 s on one H100."]}